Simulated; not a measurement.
{"formula": "BiOCl", "space_group": "P4/nmm", "property": "effective masses", "method": {"name": "r²SCAN+rVV10 without spin–orbit coupling or phonons, as the bare bands' conductivity masses, averaged over each edge's carriers at 300 K", "program": "The DFT code and BoltzTraP2 26.3.1", "known_error": "Without spin–orbit coupling, masses in compounds of Tl, Pb, Bi, Po or At can be far off, and in our tests on two lead chalcogenides were about four times the measured ones or more."}, "notes": ["A carrier's mass is the harmonic mean over directions.", "The distance to the next band is the least at one k-point, among the states within 0.1 eV of the edge.", "Spin–orbit coupling on its heavy atoms can change the masses markedly.", "Coordinates of k are in the reciprocal axes of the conventional cell.", "The remaining notes are on the crystal's structure and ground state.", "Without spin–orbit coupling, a wide gap in r²SCAN+rVV10 of an oxide of Bi is typically within about 10% of the measured edge of absorption.", "With spin–orbit coupling a gap in r²SCAN+rVV10 is usually too narrow, so it needn't be nearer the real one than the gap without."], "values": {"electron_mass_mₑ": 0.37, "electron_masses_by_direction_mₑ": {"in the ab plane": 0.31, "along c": 0.58}, "electron_density_of_states_mass_mₑ": 0.38, "effective_density_of_conduction_states_at_300_K_per_cm3": 5.8e+18, "conduction_bottom_at": "Z", "distance_to_the_next_conduction_band_eV": 0.47, "hole_mass_mₑ": 1.1, "hole_masses_by_direction_mₑ": {"in the ab plane": 0.79, "along c": 6.4}, "hole_density_of_states_mass_mₑ": 4.0, "effective_density_of_valence_states_at_300_K_per_cm3": 2e+20, "valence_top_at": "near k = (0.41, 0, 0.48)", "distance_to_the_next_valence_band_eV": 0.0}, "structure": {"origin_choice": 2, "cell": {"a": 3.887, "c": 7.377}, "sites": [["Bi", "2c", 0.25, 0.25, 0.17], ["O", "2a", 0.75, 0.25, 0], ["Cl", "2c", 0.25, 0.25, 0.6492]], "relaxed_in": "r²SCAN+rVV10", "starting_structure": "a measured one from the Crystallography Open Database"}, "ground_state": {"method": "r²SCAN+rVV10", "program": "dft", "energy_above_hull_meV_per_atom": 0, "magnetic_order": "none"}, "run_times": {"this_property": ["r²SCAN+rVV10 single point with band energies, 3 runs (6 atoms, 72 k-points): from 4 s (bands at 1 k-point) to 7 s (bands at 161 k-points) on 4 vCPUs (AMD EPYC), summing to 16 s.", "r²SCAN+rVV10 single point with band energies, 4 runs (6 atoms, 72 k-points): from 4 s (bands at 248 k-points) to 7 s (bands at 320 k-points) on 16 vCPUs (AMD EPYC), summing to 23 s.", "BoltzTraP2, band interpolation and Boltzmann transport (6 atoms, 4 bands, 678 irreducible k-points): 28 s on 4 vCPUs (AMD EPYC).", "Together these used 9.1 vCPU-minutes."]}}